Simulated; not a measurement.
{"formula": "ScHf6Zr", "space_group": "Amm2", "property": "orbital make-up of the electronic states", "method": {"name": "r²SCAN, with Löwdin's projections of the states", "program": "our DFT code", "known_error": "In our tests on 61 crystals, our DFT code and VASP agreed within 0.05 eV on a centre and 1 point on a share nine times in ten, but another choice of orbitals often changes a share by 10 to 60% of itself, and typically moves a centre by 0.1 eV, or by 0.3 for an early metal's d and 0.7 for a metal's p."}, "notes": ["Our DFT code projects the states on free atoms' orbitals, made orthogonal by Löwdin's method, and our own script averages over energy, so counts and shares are approximate.", "A shell's centre is the mean energy of the middle 80% of its filled states, over all its element's atoms, and its marks are the means around their 10% and 90% points. Its count includes its share of the bonds, so a formally empty shell has one too.", "Energies are from the Fermi level, and states are counted down to −17 eV. A shell may have gaps between its marks, so its centre is a mean and needn't be a level. Weight in a distant band can pull a mark far out, and the centre too.", "Densities of states are of both spins, and are converged to about 5%, except beside narrow peaks and in dips. Those at the Fermi level are averaged over about 0.1 eV, so beside a steep edge they take in its tail.", "The rest of the states lies in shells that aren't named, such as most elements' outer s, or in no orbital, as between the atoms. Most metals' empty p shells aren't projected on, so their neighbours' counts and shares take in part of that weight.", "The d shell of Sc is wide enough to take in part of the neighbours' states, so its weight in the filled states and at the Fermi level can be too high.", "These states are calculated without spin–orbit coupling, which would split Hf 5d."], "values": {"filled_shells": {"Sc 3d": {"electrons_per_atom": 1.8, "centre_eV": -1.38, "lower_mark_eV": -3.1, "upper_mark_eV": -0.4}, "Hf 5d": {"electrons_per_atom": 3.0, "centre_eV": -1.58, "lower_mark_eV": -3.2, "upper_mark_eV": -0.4}, "Zr 4d": {"electrons_per_atom": 3.1, "centre_eV": -1.53, "lower_mark_eV": -3.2, "upper_mark_eV": -0.4}}, "states_at_the_fermi_level_per_eV_per_atom": 0.61, "mean_states_per_eV_per_atom_in_ranges_from_the_fermi_level": {"−1.5 to 0 eV": 1.11, "−0.3 to 0 eV": 0.62, "0 to 0.3 eV": 0.62, "0 to 1.5 eV": 1.32}, "shares_at_the_fermi_level_percent": {"Hf 5d": 67, "Zr 4d": 13, "Sc 3d": 8, "the rest": 13}, "states_at_the_fermi_level_per_eV_per_atom_of_its_element": {"Sc 3d": 0.39, "Hf 5d": 0.54, "Zr 4d": 0.61}}, "structure": {"cell": {"a": 5.049, "b": 6.432, "c": 11.141}, "sites": [["Sc", "2a", 0, 0, 0], ["Hf", "2a", 0, 0, 0.4987], ["Hf", "2b", 0.5, 0, 0.3327], ["Hf", "4d", 0, 0.2476, 0.2493], ["Hf", "4e", 0.5, 0.2476, 0.5835], ["Zr", "2b", 0.5, 0, 0.8308]], "relaxed_in": "r²SCAN", "starting_structure": "a calculated one from the Alexandria database"}, "ground_state": {"method": "r²SCAN", "program": "our DFT code", "energy_above_hull_meV_per_atom": 6, "magnetic_order": "none"}, "notes_on_the_results": {"notes": ["Within 1.5 eV of the Fermi level the density of states, per eV and atom and averaged over about 0.1 eV, is highest (1.67) at +1.05 eV. Within 1.5 eV of the Fermi level it is lowest (0.60) at +0.15 eV."]}, "run_times": {"this_property": ["Our DFT code, r²SCAN single point with density of states (8 atoms, 7×7×7 k-mesh, 1,872-point k-mesh for the density of states): 67 s on 16 vCPUs (AMD EPYC)."]}}